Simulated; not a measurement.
{"formula": "LaPtIn6", "space_group": "P4/mmm", "property": "relaxed structure and formation energy", "method": {"name": "r²SCAN", "program": "dft", "known_error": "On alloys and other crystals with few anions or none in our tests, it missed measured formation enthalpies by 0.05 eV per atom and volumes by 1.5% on average. Its competing phases and elements may have used any of our builds. Put on one zero, their energies agreed within 0.13 meV per atom in nine of ten, but about one magnetic run in fifty ended in another state."}, "notes": ["A learned potential took the relaxation's first steps, and DFT finished it. No distortion of lower symmetry was looked for, except any that an order of spins or orbitals brings, so the crystal may be unstable against one.", "The values with spin–orbit coupling rest on a further run, with no atom moved. All the others leave it out.", "The hull is built from a list of measured and predicted phases of these elements, in the same method. Most of those were relaxed by a learned potential and then loosely by DFT, which in a few left the potential's cell as it was.", "In our tests the cohesive energies of 22 transition metals missed by 0.4 eV per atom on average, and a compound carries its elements' errors in proportion.", "The states at the Fermi level are averaged over about 0.1 eV.", "A label such as In1 counts that element's sites, in the structure's order.", "The formation energy is relative to double hcp La, fcc Pt and tetragonal In.", "Our list of phases has no other structure of this formula, so none was compared."], "structure": {"cell": {"a": 4.684, "c": 9.189}, "sites": [["La", "1a", 0, 0, 0], ["Pt", "1b", 0, 0, 0.5], ["In", "2h", 0.5, 0.5, 0.1466], ["In", "4i", 0, 0.5, 0.3352]], "relaxed_in": "r²SCAN", "before_relaxation": {"source": "a calculated one from the Alexandria database", "space_group": "P4/mmm", "cell": {"a": 4.703, "c": 9.341}, "sites": [["La", "1a", 0, 0, 0], ["Pt", "1b", 0, 0, 0.5], ["In", "2h", 0.5, 0.5, 0.1448], ["In", "4i", 0, 0.5, 0.3351]]}}, "values": {"formation_energy_eV_per_atom": -0.491, "energy_above_hull_meV_per_atom": 48, "cohesive_energy_eV_per_atom": 3.49, "band_gap_eV": 0.0, "states_at_fermi_level_per_eV_per_atom": 0.29, "unenhanced_sommerfeld_coefficient_mJ_per_K2_per_mol_of_atoms": 0.69, "density_g_per_cm3": 8.43, "volume_Å3_per_atom": 25.2, "magnetic_order": "none", "formation_energy_with_spin_orbit_eV_per_atom": -0.488, "band_gap_with_spin_orbit_eV": 0.0, "states_at_fermi_level_with_spin_orbit_per_eV_per_atom": 0.28, "dimensions_of_bonding": 3, "is_polar": false, "nearest_neighbours_Å": {"In–In": 2.7, "Pt–In": 2.79, "La–In": 3.58}, "neighbours": {"La": "16 In (8 at 3.58 and 8 at 3.87 Å)", "Pt": "8 In at 2.79 Å [cube]", "In1": "5 In (1 at 2.70 and 4 at 2.91 Å) and 4 La at 3.58 Å", "In2": "2 Pt at 2.79 Å, 7 In (2 at 2.91, 1 at 3.03 and 4 at 3.31 Å) and 2 La at 3.87 Å"}, "lowest_mixture_of_other_formulas": [{"formula": "LaPt2In7", "space_group": "I4/mmm", "share_of_atoms": 0.556, "formation_energy_eV_per_atom": -0.617, "structure_is_by_analogy": true}, {"formula": "LaIn6", "space_group": "P4/nbm", "share_of_atoms": 0.292, "formation_energy_eV_per_atom": -0.353, "structure_is_by_analogy": true}, {"formula": "La2PtIn8", "space_group": "P4/mmm", "share_of_atoms": 0.153, "formation_energy_eV_per_atom": -0.606, "structure_is_by_analogy": true}], "energy_above_that_mixture_meV_per_atom": 48}, "notes_on_the_results": {"notes": ["No lower state came from starting with parallel or opposed spins."]}, "run_times": {"relaxation_and_ground_state": ["The learned potential PET-MAD, first guess at the structure, which DFT may not use (8 atoms): 11 s on 4 vCPUs (AMD EPYC).", "r²SCAN single point, 11 runs: from 6 s (8 atoms, 256 k-points, light settings) to 24 s (16 atoms, 96 k-points, spin-polarised, light settings) on 4 vCPUs (Intel Xeon), summing to 2.4 min.", "r²SCAN single point (16 atoms, 128 k-points, spin-polarised, light settings): 16 s on 16 vCPUs (Intel Xeon).", "r²SCAN relaxation (8 atoms, 192 k-points, 6 steps): 16 s on 4 vCPUs (Intel Xeon).", "r²SCAN single point with band energies (8 atoms, 216 k-points, bands at 121 k-points): 14 s on 4 vCPUs (Intel Xeon).", "r²SCAN single point with density of states (8 atoms, 108 k-points, 864-point k-mesh for the density of states): 9 s on 4 vCPUs (Intel Xeon).", "r²SCAN+SOC single point with density of states (8 atoms, 108 k-points, 864-point k-mesh for the density of states): 16 s on 16 vCPUs (AMD EPYC).", "Together these used 21 vCPU-minutes."]}}